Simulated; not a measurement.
{"what": "The passage of one Cl atom through graphene with a six-atom hole (one ring) whose 6 rim atoms are replaced by N.", "series": ["Non-metal atoms through graphene with a six-atom hole (one ring) whose 6 rim atoms are replaced by N (the atom changes)", "Cl atoms through openings in graphene (the opening changes)"], "method": "Plane-wave PAW DFT in VASP 6.6.1, with Gaussian smearing of 0.05 eV, and a correction of the energy for the cell's dipole. Structures, and every value that names no other method, are from r²SCAN+rVV10 on a shifted 2×2 k-mesh, at its own lattice constant. Structures, paths and vibrations are on quicker settings (450 eV, coarser grids and softer datasets), and the values under energies are single points at 500 eV. At each minimum and top the next lower total moment was tried too. So was the next higher, if the free guest and the empty sheet have that much, if moments were opposed, or if the gap for turning a spin was under 1.2 eV. Where a low-lying state had two or more unpaired electrons on separate atoms, one start with those opposed was tried as well. The values of HSE06+D3(BJ), rev-vdW-DF2, RPBE+D3(0) are single points at those structures, from r²SCAN+rVV10's lowest spin state and any of another total within 0.4 eV, and not their own minima or saddles. D3 is added by the library dftd3, with no three-body term. Each value under energies includes the change that r²SCAN+rVV10 gave on a shifted 4×4 k-mesh. The periodic cell is neutral, with one guest, and the sheet free-standing, with no substrate or field. Spin is collinear, with no spin–orbit coupling. Energies are static, with no zero-point or thermal terms, except where they say so.", "search": "The learned potential PET-MAD-S 1.6 proposed the structures: it dropped the atom on up to ten spots of each face (or of one, where they're alike) and put it at 16 random places in the sheet, all within 3.4 Å of the defect's middle, and relaxed 2 ways through, of which 2 had their minima relaxed in DFT. The minima and tops given here were then relaxed in r²SCAN+rVV10, with every atom free and the cell fixed, by our own optimiser. A hop's images were roughly relaxed across it, each with a spring to its proposed place, and its saddle was then converged with no spring. A saddle's order was tested only in the guest's own vibrations. The atom was also dropped into the widest channel in r²SCAN+rVV10 itself, and straight over the potential's best landing if that lay within the sheet and no other drop had reached it. The potential disfavours an unbonded atom, so DFT also tried it in the widest straight channel, which promised no lower way. The path is the lowest over all those hops, which may be joined through copies by symmetry. Hops that looked far lower than the highest weren't climbed. No path was tried on which the atom stays behind in place of one of the sheet's, or carries one away, so a lower route may exist.", "lab_check": "This kind missed its only measured barrier: r²SCAN+rVV10 gives 4.2 eV for H through flat graphene, four times the 1.0 eV that one lab infers for it (Sun et al., arXiv:1912.09220), perhaps of another process. H's binding to graphene is within 3% of a value inferred from its lifetime on graphite, and Si's bond in graphene's vacancy within 4% of its imaged length. Six of seven observed sites or moments are right. The exception is H on h-BN, which is seen on B in a thin film, and here rests unbonded. Nothing is checked for the chalcogenides, or for a barrier at a defect.", "known_errors": "The search can miss a lower path or minimum. Two random cases that were searched again, harder and from another seed, gave the same within 1 meV, which is too few to say how often. The cell's size is still untested for atoms. The other functionals are at the main one's lattice constant, so part of their spread is strain. In graphene and h-BN, RPBE gains about 0.8 eV for each Å by which the sheet's bonds lengthen in all, which can be most of a low barrier, and rev-vdW-DF2 a third of that. ", "definitions": "A minimum counts if the guest has pulled none of the sheet's atoms from its place and lies within 4.2 Å of the defect's axis, or else only where no other was found. A landing is the lowest such one that an atom dropped from that side relaxed into, which can lie within the sheet, or any lower one on the paths at over 0.5 Å from the middle on that side, if the way from there has the same top. A barrier is the path's top over that landing, so it leaves out the energy to get away again afterwards. The binding energy is the free atom's and the empty sheet's, less that of the deepest minimum that counts, which needn't lie on the path. A height is over the sheet's middle plane, as that lies about the atom. ", "empty_sheet": {"cell": "C60N6", "lattice_constant_A": 2.456, "faces_are_alike": true, "widest_straight_channel_radius_to_the_nuclei_A": 2.84, "buckling_A": 0.0, "cell_moment_muB": 0, "about": "It was relaxed from the lowest form that an earlier search, in our DFT code, had found from starts near the plain cut. One whose atoms have hopped to other sites could be lower.", "largest_move_as_the_opening_relaxed_A": 0.07}, "free_atom_moment_muB": {"r²SCAN+rVV10": 1.0, "HSE06+D3(BJ)": 1.0, "rev-vdW-DF2": 1.0, "RPBE+D3(0)": 1.0}, "energies": {"barrier_from_above_eV": {"r²SCAN+rVV10": 0.61, "HSE06+D3(BJ)": 0.59, "rev-vdW-DF2": 0.59, "RPBE+D3(0)": 0.7}, "binding_energy_eV": {"r²SCAN+rVV10": 0.59, "HSE06+D3(BJ)": 0.44, "rev-vdW-DF2": 0.71, "RPBE+D3(0)": 0.56}, "top_over_the_free_atom_eV": {"r²SCAN+rVV10": 0.03, "HSE06+D3(BJ)": 0.15, "rev-vdW-DF2": -0.12, "RPBE+D3(0)": 0.14}, "deepest_minimum_over_half_a_molecule_of_Cl₂_eV": {"r²SCAN+rVV10": 0.7, "HSE06+D3(BJ)": 0.87, "rev-vdW-DF2": 0.71, "RPBE+D3(0)": 0.74}, "top_over_half_a_molecule_of_Cl₂_eV": {"r²SCAN+rVV10": 1.32, "HSE06+D3(BJ)": 1.46, "rev-vdW-DF2": 1.29, "RPBE+D3(0)": 1.44}, "deepest_minimum_over_an_adatom_on_the_perfect_sheet_eV": {"r²SCAN+rVV10": 0.3, "HSE06+D3(BJ)": 0.24, "rev-vdW-DF2": 0.36, "RPBE+D3(0)": 0.43}, "top_over_an_adatom_on_the_perfect_sheet_eV": {"r²SCAN+rVV10": 0.91, "HSE06+D3(BJ)": 0.83, "rev-vdW-DF2": 0.94, "RPBE+D3(0)": 1.13}}, "agreement": {"barrier_from_above": "The 4 functionals span 0.11 eV (18% of r²SCAN+rVV10's value), and agree on the sign.", "binding_energy": "The 4 functionals span 0.27 eV (46% of r²SCAN+rVV10's value), and agree on the sign.", "top_over_the_free_atom": "The 4 functionals span 0.27 eV (900% of r²SCAN+rVV10's value), and differ in sign."}, "the_guest's_vibrations_per_cm": {"about": "Harmonic, and negative where imaginary. The sheet is held still, so the top's lowest, which is taken as the one along the path, can be real. Those under about 100, or 200 for H, are within the noise.", "at_the_landing_from_above": [42, 87, 122], "at_the_top": [-89, 115, 164]}, "what_zero_point_energy_would_add_to_the_barrier_eV": 0.0, "rates": {"about": "Passages a second of an atom at the upper landing, by harmonic transition-state theory with no tunnelling: the prefactor times exp(−barrier/kT). The prefactor has only the guest's own vibrations and zero-point energy, with the sheet held still and soft or imaginary modes taken as at least 50 cm⁻¹, so it's rough, by a factor of ten or more. It leaves out getting away on the far side, and the atom's leaving, pairing or etching the sheet by easier ways.", "at_25_C": {"log10_of_the_prefactor_per_s": 11.9, "log10_of_the_rate_per_s": {"r²SCAN+rVV10": 1.6, "HSE06+D3(BJ)": 1.9, "rev-vdW-DF2": 1.9, "RPBE+D3(0)": 0.1}, "spread_in_decades": 1.9}, "at_400_C": {"log10_of_the_prefactor_per_s": 11.9, "log10_of_the_rate_per_s": {"r²SCAN+rVV10": 7.4, "HSE06+D3(BJ)": 7.5, "rev-vdW-DF2": 7.5, "RPBE+D3(0)": 6.7}, "spread_in_decades": 0.8}}, "landing_from_above": {"height_A": 2.1, "nearest_neighbours_A": {"N": [2.42]}, "moment_in_the_guest's_paw_sphere_muB": 0.54, "guest_bader_charge_e": -0.22, "largest_move_of_a_sheet_atom_A": 0.09, "cell_moment_muB": {"r²SCAN+rVV10": 1.0, "HSE06+D3(BJ)": 1.0, "rev-vdW-DF2": 1.0, "RPBE+D3(0)": 1.0}}, "top_of_the_path": {"height_A": -0.02, "nearest_neighbours_A": {"N": [2.84, 2.85, 2.85, 2.86, 2.87, 2.88]}, "moment_in_the_guest's_paw_sphere_muB": 0.69, "guest_bader_charge_e": -0.09, "largest_move_of_a_sheet_atom_A": 0.03, "cell_moment_muB": {"r²SCAN+rVV10": 1.2, "HSE06+D3(BJ)": 1.0, "rev-vdW-DF2": 1.5, "RPBE+D3(0)": 1.41}, "energy_of_deforming_the_sheet_alone_eV": 0.02}, "held_in_the_widest_channel": {"about": "In r²SCAN+rVV10 on the quicker settings, with the atom held at the height at which that is narrowest, and all else roughly relaxed on a spring. It needn't be a minimum or a saddle.", "over_the_free_atom_eV": 0.07}, "path": {"about": "From above to below, in r²SCAN+rVV10 on the quicker settings and the coarser mesh. Energies count from the landing from above, and the images' include the smearing's entropy. Images are only roughly relaxed, on springs, and can lie a few per cent over a saddle. Of two humps in a hop that mirror each other only one was climbed.", "steps": [{"minimum_eV": 0.0, "height_A": 2.1, "nearest_neighbours_A": {"N": [2.42]}}, {"hop": "climbed", "top_eV": 0.62, "images_height_A": [2.1, 1.9, 1.96, 1.78, 1.39, 0.88, 0.35, -0.02, -0.73, -1.16, -1.52, -1.6, -1.66, -2.1], "images_eV": [0.0, 0.02, 0.1, 0.17, 0.25, 0.37, 0.54, 0.62, 0.41, 0.28, 0.12, 0.11, 0.1, 0.0], "images_cell_moment_muB": [1.0, 1.0, 1.0, 1.0, 1.0, 1.0, 1.0, 1.2, 1.0, 1.0, 1.0, 1.0, 1.0, 1.0]}, {"minimum_eV": 0.0, "height_A": -2.1, "nearest_neighbours_A": {"N": [2.42]}}], "crosses_this_far_from_the_axis_A": 0.0, "higher_paths_tops_eV": [0.71]}, "structures": {"about": "Cartesian positions in Å, from r²SCAN+rVV10, of the guest and then of 24 of the sheet's atoms about its way.", "cell": [[14.737, 0.0, 0.0], [-7.368, 12.762, 0.0], [0.0, 0.0, 14.0]], "empty": ["C -1.17 3.50 0.00", "N 0.00 2.84 0.00", "C 2.45 -2.76 0.00", "C 3.67 -3.53 0.00", "N 2.46 -1.42 0.00", "N 2.46 1.42 0.00", "C 3.62 0.74 0.00", "C 1.17 3.50 0.00", "C 2.45 2.76 0.00", "C 3.62 -0.74 0.00", "C 4.89 -1.41 0.00", "C 4.89 1.41 0.00", "C 3.67 3.53 0.00", "C -3.62 0.74 0.00", "C -1.22 -4.94 0.00", "C -2.45 -2.76 0.00", "C -1.17 -3.50 0.00", "C -3.62 -0.74 0.00", "N -2.46 -1.42 0.00", "N -2.46 1.42 0.00", "C -2.45 2.76 0.00", "C 1.22 -4.94 0.00", "N 0.00 -2.84 0.00", "C 1.17 -3.50 0.00"], "landing_from_above": ["Cl 1.34 -0.78 2.12", "C -1.17 3.50 -0.02", "N 0.00 2.84 -0.02", "C 2.45 -2.78 0.04", "C 3.66 -3.53 0.00", "N 2.48 -1.43 0.09", "N 2.46 1.42 -0.01", "C 3.62 0.75 0.02", "C 1.16 3.50 -0.01", "C 2.45 2.76 0.00", "C 3.63 -0.73 0.04", "C 4.89 -1.41 0.00", "C 4.89 1.41 0.02", "C 3.67 3.53 0.01", "C -3.62 0.74 -0.02", "C -1.22 -4.94 0.01", "C -2.45 -2.76 -0.01", "C -1.17 -3.50 0.00", "C -3.62 -0.74 -0.02", "N -2.46 -1.42 -0.02", "N -2.46 1.42 -0.03", "C -2.45 2.76 -0.02", "C 1.22 -4.94 0.02", "N 0.00 -2.84 -0.01", "C 1.16 -3.51 0.02"], "top_of_the_path": ["Cl 0.00 0.00 -0.02", "C -1.17 3.51 0.00", "N 0.00 2.85 0.00", "C 2.46 -2.77 0.00", "C 3.68 -3.54 0.00", "N 2.49 -1.44 0.00", "N 2.47 1.42 0.00", "C 3.62 0.74 0.00", "C 1.17 3.51 0.00", "C 2.45 2.76 0.00", "C 3.63 -0.75 0.00", "C 4.90 -1.42 0.00", "C 4.89 1.41 0.00", "C 3.66 3.53 0.00", "C -3.63 0.75 0.00", "C -1.22 -4.94 0.00", "C -2.45 -2.76 0.00", "C -1.17 -3.51 0.00", "C -3.62 -0.74 0.00", "N -2.46 -1.42 0.00", "N -2.49 1.44 0.00", "C -2.46 2.77 0.00", "C 1.22 -4.94 0.00", "N 0.00 -2.86 0.00", "C 1.17 -3.51 0.00"]}, "run_times": ["r²SCAN+rVV10 relaxations of the perfect sheet's unit in VASP, at eight lattice constants (2 atoms): 292 s on 8 vCPUs (AMD EPYC).", "r²SCAN+rVV10 relaxation in VASP, with any trials of other spin states, 8 runs (66 to 67 atoms): 354 to 12,868 s each on 16 vCPUs (AMD EPYC, Intel Xeon).", "a search for resting places and paths, by the learned potential PET-MAD-S 1.6 (67 atoms): 784 s on 8 vCPUs (AMD EPYC).", "r²SCAN+rVV10 relaxation of one image across its path, in VASP, 21 runs (67 atoms): 734 to 5,332 s each on 16 vCPUs (AMD EPYC, Intel Xeon).", "r²SCAN+rVV10 search for a saddle in VASP, with the guest's vibrations and any trials of other spin states there, 2 runs (67 atoms): 2,691 to 3,903 s each on 16 vCPUs (AMD EPYC).", "single points in VASP, with any trials of other spin states, by r²SCAN+rVV10, rev-vdW-DF2, RPBE+D3(0), 3 runs (66 to 67 atoms): 1,938 to 13,505 s each on 16 vCPUs (AMD EPYC, Intel Xeon).", "single points in VASP, with any trials of other spin states, by r²SCAN+rVV10, HSE06+D3(BJ), 3 runs (66 to 67 atoms): 1,543 to 7,296 s each on 32 vCPUs (AMD EPYC, Intel Xeon).", "single points in VASP, with any trials of other spin states, by r²SCAN+rVV10 (66 atoms): 361 s on 16 vCPUs (AMD EPYC).", "the guest's vibrations by finite differences, in r²SCAN+rVV10, in VASP (67 atoms): 1,545 s on 16 vCPUs (AMD EPYC).", "single points in VASP, with any trials of other spin states, by r²SCAN+rVV10, rev-vdW-DF2, RPBE+D3(0), 2 runs (1 to 2 atoms): 192 to 544 s each on 8 vCPUs (AMD EPYC).", "single points in VASP, with any trials of other spin states, by r²SCAN+rVV10, HSE06+D3(BJ), 2 runs (1 to 2 atoms): 138 to 360 s each on 8 vCPUs (AMD EPYC, Intel Xeon).", "single points in VASP, with any trials of other spin states, by r²SCAN+rVV10 (1 atoms): 139 s on 8 vCPUs (AMD EPYC).", "r²SCAN+rVV10 relaxation in VASP, with any trials of other spin states (2 atoms): 203 s on 8 vCPUs (Intel Xeon)."]}